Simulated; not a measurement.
{"formula": "C3H5N3O4S", "space_group": "P-1", "property": "electric field gradients and quadrupole couplings", "method": {"name": "r²SCAN+rVV10", "program": "dft", "known_error": "In our tests on 74 crystals, 83 quadrupole couplings of various elements lay typically 10% from the measured ones, and within 25% four times in five, though small ones can be far off."}, "notes": ["The gradients are for atoms at rest. Vzz is the tensor's principal value of largest size. A coupling is the size of eQVzz/h, for the isotope's tabulated quadrupole moment Q (Stone, IAEA, INDC(NDS)-0833, 2021). A site's number counts its element's sites in the structure's order.", "Our tests had no ²H, and no ¹⁴N in a molecule. Where water or a CH₃, NH₃ or NH₄ group turns, a measured coupling is an average, and can be far smaller.", "The remaining notes are on the crystal's structure and ground state.", "In a crystal of molecules, the gap in r²SCAN+rVV10 was typically 35 to 45% narrower than by G₀W₀ in our tests."], "caution": "Some of these results are doubtful; see the notes after them.", "values": {"sites": {"C1": {"Vzz_1e21_V_per_m2": -2.75, "asymmetry": 0.59}, "C2": {"Vzz_1e21_V_per_m2": 2.9, "asymmetry": 0.23}, "C3": {"Vzz_1e21_V_per_m2": -3.05, "asymmetry": 0.24}, "H1": {"Vzz_1e21_V_per_m2": 2.56, "asymmetry": 0.05, "isotope": "2H", "quadrupole_coupling_size_MHz": 0.177, "highest_NQR_line_MHz": 0.135}, "H2": {"Vzz_1e21_V_per_m2": 2.76, "asymmetry": 0.06, "isotope": "2H", "quadrupole_coupling_size_MHz": 0.191, "highest_NQR_line_MHz": 0.146}, "H3": {"Vzz_1e21_V_per_m2": 3.36, "asymmetry": 0.17, "isotope": "2H", "quadrupole_coupling_size_MHz": 0.232, "highest_NQR_line_MHz": 0.184}, "H4": {"Vzz_1e21_V_per_m2": 2.83, "asymmetry": 0.2, "isotope": "2H", "quadrupole_coupling_size_MHz": 0.195, "highest_NQR_line_MHz": 0.156}, "H5": {"Vzz_1e21_V_per_m2": 2.58, "asymmetry": 0.06, "isotope": "2H", "quadrupole_coupling_size_MHz": 0.178, "highest_NQR_line_MHz": 0.136}, "O1": {"Vzz_1e21_V_per_m2": 11.8, "asymmetry": 0.26, "isotope": "17O", "quadrupole_coupling_size_MHz": 7.31, "highest_NQR_line_MHz": 2.16}, "O2": {"Vzz_1e21_V_per_m2": -13.2, "asymmetry": 0.43, "isotope": "17O", "quadrupole_coupling_size_MHz": 8.15, "highest_NQR_line_MHz": 2.37}, "O3": {"Vzz_1e21_V_per_m2": 11.4, "asymmetry": 0.26, "isotope": "17O", "quadrupole_coupling_size_MHz": 7.05, "highest_NQR_line_MHz": 2.09}, "O4": {"Vzz_1e21_V_per_m2": 20.7, "asymmetry": 0.83, "isotope": "17O", "quadrupole_coupling_size_MHz": 12.8, "highest_NQR_line_MHz": 3.48}, "N1": {"Vzz_1e21_V_per_m2": -13.7, "asymmetry": 0.8, "Vzz_axis": "at 82° to its shortest bond (to O)", "isotope": "14N", "quadrupole_coupling_size_MHz": 6.77, "highest_NQR_line_MHz": 6.44}, "N2": {"Vzz_1e21_V_per_m2": 5.6, "asymmetry": 0.71, "Vzz_axis": "at 37° to its shortest bond (to C)", "isotope": "14N", "quadrupole_coupling_size_MHz": 2.77, "highest_NQR_line_MHz": 2.57}, "N3": {"Vzz_1e21_V_per_m2": -6.83, "asymmetry": 0.49, "Vzz_axis": "at 89° to the line to its nearest atom, an H", "isotope": "14N", "quadrupole_coupling_size_MHz": 3.37, "highest_NQR_line_MHz": 2.94}, "S": {"Vzz_1e21_V_per_m2": 7.88, "asymmetry": 0.36, "isotope": "33S", "quadrupole_coupling_size_MHz": 13.2, "highest_NQR_line_MHz": 6.75}}}, "structure": {"cell": {"a": 5.323, "b": 7.758, "c": 8.489, "alpha": 106.24, "beta": 100.96, "gamma": 103.7}, "sites": [["C", "2i", 0.0417, 0.1102, 0.3321], ["C", "2i", 0.2822, 0.7364, 0.2739], ["C", "2i", 0.4095, 0.2598, 0.2952], ["H", "2i", 0.2334, 0.7782, 0.3955], ["H", "2i", 0.2718, 0.5881, 0.2302], ["H", "2i", 0.2834, 0.6342, 0.7915], ["H", "2i", 0.3141, 0.4837, 0.5996], ["H", "2i", 0.4781, 0.8245, 0.2784], ["O", "2i", 0.0885, 0.7097, 0.9574], ["O", "2i", 0.1552, 0.9358, 0.6194], ["O", "2i", 0.2289, 0.3164, 0.8655], ["O", "2i", 0.3299, 0.0954, 0.1625], ["N", "2i", 0.0788, 0.9964, 0.1769], ["N", "2i", 0.2528, 0.2725, 0.3983], ["N", "2i", 0.3745, 0.6115, 0.6964], ["S", "2i", 0.0349, 0.7605, 0.1212]], "relaxed_in": "r²SCAN+rVV10", "starting_structure": "a measured one from the Crystallography Open Database"}, "ground_state": {"method": "r²SCAN+rVV10", "program": "dft", "energy_above_hull_meV_per_atom": 290, "magnetic_order": "none"}, "notes_on_the_results": {"notes": ["By Löwdin's projections, N1's p orbital along the axis of Vzz holds 1.67 electrons, and the two across it 1.07 each on average; N2's p orbital along the axis of Vzz holds 1.11 electrons, and the two across it 1.45 each on average; N3's p orbital along the axis of Vzz holds 1.61 electrons, and the two across it 1.30 each on average. These counts move charge from anions to cations, so they compare only between sites with like neighbours, and to about 0.03 electron. In our tests such counts followed large changes of a gradient, but not always those of about 10%.", "Where the asymmetry is near 1, Vzz's sign and axis say little.", "The remaining notes are on the crystal's structure and ground state.", "Its volume ends 6% smaller than in the measured structure from which it began. The calculation leaves out thermal and zero-point expansion."]}, "run_times": {"this_property": ["r²SCAN+rVV10 single point with electric field gradients (32 atoms, 140 k-points): 13 s on 16 vCPUs (AMD EPYC).", "r²SCAN+rVV10 single point (32 atoms, 140 k-points): 26 s on 16 vCPUs (AMD EPYC).", "Together these used 10 vCPU-minutes."]}}